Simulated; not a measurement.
{"material": "amorphous SiO₂/largely crystalline HfO₂ with an oxide layer of 75% Zr and 25% Sr", "family": "dipole layers between amorphous silica and largely crystalline hafnia", "design": {"dopant": "Sr", "codopant": "Zr", "share": 75}, "added_cations_1e14_per_cm2": {"Sr": 1.81, "Zr": 5.44}, "method": "Learned potentials made this structure. NEP89 quenched the two films, and PET-MAD relaxed them, and then, with every mass set to 25 u, melted the middle of the stack at 5000 K, held it at 3200 K for 4.5 ps, cooled it to 1400 K in 9 ps and then to 100 K, and relaxed it. r²SCAN at 500 eV (PAW, Γ point, dipole correction) then relaxed it for up to 12 steps, towards 0.12 eV/Å. Atoms tagged 0 stayed where the potentials put them, and those tagged 2 moved as one body. The undoped stacks' and crystalline oxides' values were calculated beforehand in the DFT code, with the same PAW files. A threshold shift is the vacuum step of a blank, which is the same stack with a layer of HfO₂, less this stack's.", "check_against_measurements": "This method missed its check: for six elements, differences between mean shifts were 0.32 V off, where 0.25 was allowed and predicting no change gives 0.44. That supports a large change's direction, and not its size. The other quantities are unchecked. Measured with Sr alone, in other stacks: the most negative of five caps of unknown dose (Kirsch et al., Applied Physics Letters, 2008), whose shifts were 0.25 to 0.6 V in size (Sivasubramani et al., VLSI Symposium 2007). No measured shift was compared for Zr.", "limits": "There is no silicon channel, gate metal or fixed charge, and the layer was put at the interface by hand. The potentials have no explicit long-range electrostatics. PET-MAD's energies favour large dipoles more than r²SCAN's do, so it probably exaggerates differences between layers. The slab's free faces can set its gap. The melt's height is fixed by an assumed volume for each oxide, which the added thickness mostly repeats.", "note": "This is one small glass. Its step scatters from glass to glass by 0.6 to 1.2 V, depending on the layer, so only the mean of many is a prediction. A state's shares are as the DFT code divides it among the atoms, and another division would give other shares.", "zero_of_the_shifts": "The blank only adds HfO₂ to HfO₂, which should shift nothing, yet its vacuum step lies 0.26 ± 0.05 V from that of the stack with no layer, for an unknown cause. So the zero of these shifts is unsure by about that much, and those from the blank were mostly more negative than the measured ones.", "threshold_shift_of_all_cells_V": {"mean": -0.429, "standard_error": 0.064, "cells": 127, "mean_from_the_stack_with_no_layer": -0.161}, "r2SCAN": {"vacuum_step_hafnia_less_silica_eV": -1.24, "slab_gap_eV": 4.206, "highest_filled_state_shares": {"Si": 0.0, "O": 0.94, "Hf": 0.04, "Zr": 0.02, "Sr": 0.0}, "lowest_empty_state_shares": {"Si": 0.0, "O": 0.41, "Hf": 0.57, "Zr": 0.02, "Sr": 0.0}, "threshold_shift_V": -0.304, "largest_force_left_eV_per_angstrom": 0.082, "dopants": {"Sr": {"effective_coordination_number": 4.0, "oxygen_bond_angstrom": 2.515, "share_of_its_oxygens_on_Si": 0.38, "share_of_its_oxygens_on_Hf": 0.62}, "Zr": {"effective_coordination_number": 5.14, "oxygen_bond_angstrom": 2.064, "share_of_its_oxygens_on_Si": 0.44, "share_of_its_oxygens_on_Hf": 0.52}}, "Si_O_Si_bridges": 41, "oxygens_on_one_Si": 14, "O_O_bonds": 0}, "structure_from_the_learned_potentials": {"cell_angstrom": [10.5, 10.5, 29.0], "elements": "Si O Si Si Si O O O O Si O O Si O O O O O Si O O Si O O Si Si O Si O Si O O O O Si O O Si O Si O O O Si Si O Si Si Si O Si O O O Si O O O O O O O O Si O O O O O Si O O Hf O Hf O O O O O O Hf O O O Hf Hf O Hf O O Hf Hf Hf O O Hf O Hf O O Hf Hf Hf O Hf O O O Hf O O Hf Hf Hf O O O O O O Hf O O Hf O O O O O O O O O O Hf O O Hf Hf O O O O Zr Sr O Zr O O O O O O Zr Zr Sr O O O O O Zr O Zr O", "tags": "0000100111000100000111001101100111011011100001101100001110011011110010002212121222122121222221112111211221222211221221211221112222211111121111111111111111111111111111", "positions_angstrom": [[8.664, 9.329, 6.128], [10.185, 8.838, 6.067], [7.684, 6.596, 5.981], [7.259, 2.282, 8.407], [8.893, 8.468, 11.112], [2.057, 10.131, 6.049], [5.978, 1.662, 7.613], [1.474, 3.753, 12.182], [4.559, 7.632, 11.788], [2.783, 2.343, 9.011], [9.453, 3.037, 5.134], [3.985, 9.291, 7.524], [4.941, 5.082, 6.154], [10.234, 0.166, 9.275], [10.035, 4.465, 7.383], [1.264, 8.725, 8.113], [8.048, 9.364, 7.648], [1.68, 3.224, 8.18], [7.469, 8.053, 8.448], [3.658, 10.257, 12.162], [3.59, 7.315, 9.366], [2.353, 0.374, 11.398], [6.226, 5.941, 5.638], [8.746, 0.332, 5.518], [5.229, 4.386, 9.09], [3.971, 6.55, 10.735], [8.416, 2.32, 7.292], [9.091, 0.778, 10.296], [4.098, 3.259, 9.268], [5.539, 1.998, 6.067], [4.389, 0.881, 5.797], [0.191, 5.966, 12.227], [10.3, 8.223, 10.298], [7.738, 1.267, 9.549], [3.386, 0.126, 6.838], [2.502, 1.725, 10.481], [0.655, 4.94, 9.858], [2.026, 5.938, 6.002], [8.746, 10.08, 11.33], [4.843, 9.261, 11.63], [6.71, 3.686, 9.076], [6.88, 1.986, 5.145], [7.811, 8.13, 5.38], [4.512, 8.522, 8.825], [0.859, 4.606, 8.297], [9.615, 2.06, 11.096], [4.84, 2.157, 15.715], [1.22, 8.806, 6.491], [1.234, 5.132, 11.381], [5.12, 5.366, 10.428], [9.922, 4.499, 5.754], [8.8, 5.603, 5.359], [1.813, 5.718, 7.602], [5.887, 7.891, 8.307], [9.829, 7.509, 16.463], [8.032, 6.83, 19.274], [6.134, 9.613, 12.485], [4.932, 5.23, 7.758], [3.539, 5.602, 5.536], [1.942, 9.679, 10.388], [3.89, 2.558, 16.988], [0.9, 5.006, 5.238], [4.899, 9.54, 10.029], [0.661, 9.32, 9.483], [7.776, 8.012, 10.012], [8.707, 7.689, 12.471], [4.967, 3.49, 5.843], [1.839, 7.519, 5.748], [1.28, 0.731, 12.521], [8.409, 1.913, 5.72], [7.998, 6.759, 7.596], [3.024, 1.074, 8.082], [6.18, 5.287, 22.34], [7.291, 3.537, 22.05], [7.445, 1.596, 18.048], [10.012, 0.034, 21.852], [0.094, 6.913, 17.842], [7.622, 1.788, 23.864], [10.18, 1.788, 14.551], [4.813, 1.784, 23.816], [10.012, 3.53, 21.848], [3.515, 0.034, 23.439], [3.892, 4.891, 18.577], [2.043, 0.033, 22.047], [7.293, 0.039, 22.05], [4.685, 0.155, 19.681], [0.928, 1.784, 22.329], [5.891, 5.305, 20.174], [0.93, 8.784, 22.331], [2.371, 8.785, 23.861], [2.37, 1.787, 23.855], [8.767, 3.534, 23.437], [0.929, 5.283, 22.33], [10.193, 3.389, 19.674], [8.752, 1.847, 19.618], [4.493, 6.516, 15.27], [6.18, 8.788, 22.338], [8.929, 2.119, 16.785], [9.901, 7.276, 19.816], [8.91, 4.387, 18.531], [4.764, 0.037, 21.856], [4.658, 6.945, 19.641], [1.815, 5.553, 18.33], [8.767, 0.036, 23.438], [7.624, 5.285, 23.866], [2.212, 1.536, 17.969], [10.065, 1.785, 23.808], [4.814, 5.286, 23.814], [2.042, 7.034, 22.048], [6.177, 1.787, 22.339], [6.421, 2.032, 16.191], [5.963, 1.689, 20.253], [3.516, 7.033, 23.44], [3.513, 3.534, 23.439], [9.882, 0.085, 19.723], [10.01, 7.033, 21.848], [4.813, 8.784, 23.811], [5.627, 8.751, 20.124], [2.37, 5.284, 23.86], [1.287, 3.498, 18.38], [8.608, 10.265, 17.871], [8.769, 7.034, 23.439], [7.623, 8.79, 23.865], [2.313, 5.455, 16.47], [4.83, 3.392, 19.74], [0.529, 5.398, 20.132], [4.762, 7.034, 21.855], [10.065, 5.282, 23.805], [4.762, 3.534, 21.856], [2.042, 3.536, 22.043], [10.065, 8.779, 23.807], [5.767, 7.242, 17.989], [0.47, 0.511, 18.122], [2.809, 7.137, 19.124], [0.739, 1.699, 20.288], [7.295, 8.734, 18.484], [8.22, 0.278, 14.926], [7.292, 7.038, 22.055], [6.378, 0.037, 14.212], [7.176, 5.236, 18.383], [3.493, 1.931, 19.652], [0.599, 8.844, 20.204], [6.12, 10.485, 18.256], [6.39, 5.17, 16.543], [8.216, 2.406, 14.852], [5.862, 4.208, 12.86], [0.045, 8.89, 16.035], [9.158, 5.984, 13.484], [8.202, 7.71, 16.793], [8.579, 8.995, 20.023], [6.374, 3.355, 18.492], [4.632, 3.535, 14.831], [6.712, 2.016, 13.552], [5.879, 8.945, 15.373], [10.199, 0.404, 16.195], [4.197, 4.882, 16.345], [3.324, 9.371, 15.999], [1.733, 0.846, 16.109], [4.552, 0.761, 14.97], [3.317, 10.304, 18.273], [2.708, 5.815, 11.343], [8.963, 3.884, 13.504], [6.394, 7.016, 15.501], [7.111, 6.044, 13.914], [0.178, 2.387, 12.715], [9.848, 6.423, 15.273]]}, "structure_after_r2SCAN": {"cell_angstrom": [10.5, 10.5, 29.0], "elements": "Si O Si Si Si O O O O Si O O Si O O O O O Si O O Si O O Si Si O Si O Si O O O O Si O O Si O Si O O O Si Si O Si Si Si O Si O O O Si O O O O O O O O Si O O O O O Si O O Hf O Hf O O O O O O Hf O O O Hf Hf O Hf O O Hf Hf Hf O O Hf O Hf O O Hf Hf Hf O Hf O O O Hf O O Hf Hf Hf O O O O O O Hf O O Hf O O O O O O O O O O Hf O O Hf Hf O O O O Zr Sr O Zr O O O O O O Zr Zr Sr O O O O O Zr O Zr O", "tags": "0000100111000100000111001101100111011011100001101100001110011011110010002212121222122121222221112111211221222211221221211221112222211111121111111111111111111111111111", "positions_angstrom": [[8.664, 9.329, 6.128], [10.185, 8.838, 6.067], [7.684, 6.596, 5.981], [7.259, 2.282, 8.407], [8.882, 8.493, 11.106], [2.057, 10.131, 6.049], [5.978, 1.662, 7.613], [1.432, 3.773, 12.179], [4.506, 7.654, 11.78], [2.782, 2.344, 9.01], [9.453, 3.037, 5.134], [3.985, 9.291, 7.524], [4.941, 5.082, 6.154], [10.234, 0.18, 9.266], [10.035, 4.465, 7.383], [1.264, 8.725, 8.113], [8.048, 9.364, 7.648], [1.68, 3.224, 8.18], [7.469, 8.053, 8.448], [3.646, 10.288, 12.158], [3.565, 7.329, 9.35], [2.331, 0.4, 11.404], [6.226, 5.941, 5.638], [8.746, 0.332, 5.518], [5.222, 4.389, 9.088], [3.922, 6.568, 10.724], [8.416, 2.32, 7.292], [9.095, 0.797, 10.287], [4.099, 3.258, 9.257], [5.539, 1.998, 6.067], [4.389, 0.881, 5.797], [0.142, 5.986, 12.257], [10.288, 8.24, 10.298], [7.732, 1.273, 9.552], [3.386, 0.126, 6.838], [2.505, 1.743, 10.485], [0.626, 4.952, 9.855], [2.026, 5.938, 6.002], [8.746, 10.104, 11.321], [4.819, 9.277, 11.622], [6.707, 3.694, 9.067], [6.88, 1.986, 5.145], [7.811, 8.13, 5.38], [4.512, 8.522, 8.825], [0.859, 4.606, 8.297], [9.614, 2.087, 11.08], [4.683, 2.364, 15.629], [1.22, 8.806, 6.491], [1.177, 5.157, 11.39], [5.078, 5.385, 10.416], [9.922, 4.499, 5.754], [8.8, 5.603, 5.359], [1.813, 5.718, 7.602], [5.887, 7.891, 8.307], [9.597, 7.616, 16.501], [7.766, 7.018, 19.318], [6.105, 9.635, 12.485], [4.932, 5.23, 7.758], [3.539, 5.602, 5.536], [1.924, 9.699, 10.399], [3.663, 2.754, 16.856], [0.9, 5.006, 5.238], [4.889, 9.547, 10.024], [0.656, 9.331, 9.48], [7.77, 8.016, 10.011], [8.674, 7.737, 12.475], [4.967, 3.49, 5.843], [1.839, 7.519, 5.748], [1.256, 0.766, 12.525], [8.409, 1.913, 5.72], [7.998, 6.759, 7.596], [3.024, 1.074, 8.082], [5.836, 5.495, 22.386], [6.947, 3.745, 22.096], [7.25, 1.819, 18.008], [9.669, 0.243, 21.898], [-0.158, 7.048, 17.888], [7.278, 1.996, 23.91], [10.013, 1.796, 14.51], [4.469, 1.993, 23.862], [9.668, 3.738, 21.894], [3.171, 0.242, 23.485], [3.641, 5.044, 18.528], [1.699, 0.242, 22.093], [6.949, 0.247, 22.097], [4.444, 0.37, 19.697], [0.584, 1.992, 22.375], [5.591, 5.509, 20.204], [0.586, 8.992, 22.378], [2.027, 8.994, 23.908], [2.026, 1.995, 23.901], [8.424, 3.743, 23.483], [0.586, 5.491, 22.376], [9.935, 3.586, 19.699], [8.489, 2.036, 19.603], [4.298, 6.707, 15.277], [5.836, 8.997, 22.384], [8.772, 2.286, 16.755], [9.631, 7.458, 19.858], [8.62, 4.552, 18.557], [4.42, 0.245, 21.902], [4.398, 7.168, 19.667], [1.568, 5.702, 18.325], [8.423, 0.245, 23.485], [7.28, 5.494, 23.912], [2.022, 1.715, 17.88], [9.721, 1.994, 23.855], [4.47, 5.494, 23.861], [1.698, 7.242, 22.094], [5.833, 1.996, 22.386], [6.252, 2.284, 16.148], [5.648, 1.91, 20.329], [3.172, 7.242, 23.486], [3.169, 3.742, 23.485], [9.643, 0.285, 19.738], [9.666, 7.242, 21.894], [4.47, 8.992, 23.858], [5.345, 8.969, 20.162], [2.027, 5.492, 23.907], [1.027, 3.67, 18.394], [8.398, 10.446, 17.859], [8.426, 7.243, 23.486], [7.28, 8.999, 23.912], [2.066, 5.631, 16.459], [4.563, 3.593, 19.775], [0.253, 5.579, 20.168], [4.418, 7.243, 21.902], [9.722, 5.491, 23.851], [4.418, 3.743, 21.903], [1.699, 3.744, 22.09], [9.722, 8.988, 23.854], [5.518, 7.46, 18.024], [0.274, 0.729, 18.15], [2.546, 7.275, 19.168], [0.423, 1.905, 20.352], [7.052, 8.934, 18.494], [8.019, 0.387, 14.98], [6.948, 7.246, 22.102], [6.226, 0.147, 14.187], [6.898, 5.424, 18.426], [3.235, 2.142, 19.583], [0.319, 9.041, 20.24], [5.926, 10.724, 18.313], [6.125, 5.368, 16.588], [8.097, 2.507, 14.815], [5.818, 4.291, 12.801], [-0.187, 8.997, 16.081], [9.075, 6.046, 13.508], [7.97, 7.823, 16.812], [8.315, 9.198, 20.026], [6.108, 3.525, 18.522], [4.485, 3.742, 14.745], [6.602, 2.108, 13.508], [5.715, 9.092, 15.378], [9.988, 0.5, 16.23], [3.944, 5.046, 16.309], [3.169, 9.521, 15.946], [1.529, 0.939, 16.077], [4.425, 0.942, 14.916], [3.142, 10.51, 18.219], [2.655, 5.842, 11.33], [8.872, 3.961, 13.489], [6.218, 7.147, 15.482], [7.012, 6.132, 13.944], [0.138, 2.407, 12.724], [9.677, 6.52, 15.321]]}, "run_times": ["melt and quench of 2 cells with the learned potential PET-MAD, 64 runs (166 atoms): 2,000 to 5,212 s each on 4 vCPUs (AMD EPYC, Intel Xeon).", "r²SCAN relaxation, 128 runs (166 atoms): 101 to 847 s each on 16 vCPUs (AMD EPYC, Intel Xeon).", "HSE06 single point, 4 runs (166 atoms): 490 to 643 s each on 16 vCPUs (AMD EPYC)."]}